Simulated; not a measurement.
{"material": "amorphous SiO₂/largely crystalline HfO₂ with an oxide layer of 50% Ga and 50% Sc, at 3.6×10¹⁴ cations/cm²", "family": "thinner and thicker dipole layers between amorphous silica and largely crystalline hafnia", "design": {"dopant": "Sc", "codopant": "Ga", "share": 50, "cations": 4}, "added_cations_1e14_per_cm2": {"Ga": 1.81, "Sc": 1.81}, "method": "Learned potentials made this structure. NEP89 quenched the two films, and PET-MAD relaxed them, and then, with every mass set to 25 u, melted the middle of the stack at 5000 K, held it at 3200 K for 4.5 ps, cooled it to 1400 K in 9 ps and then to 100 K, and relaxed it. r²SCAN at 500 eV (PAW, Γ point, dipole correction) then relaxed it for up to 12 steps, towards 0.12 eV/Å. Atoms tagged 0 stayed where the potentials put them, and those tagged 2 moved as one body. The undoped stacks' and crystalline oxides' values were calculated beforehand in the DFT code, with the same PAW files. A threshold shift is the vacuum step of a blank, which is the same stack with a layer of HfO₂, less this stack's. The blank's layer has as many cations as this one. What HSE06 adds to the blank is taken from a blank with eight. No cell was tested for whether bonds still join the silica to the hafnia.", "check_against_measurements": "At this dose the method failed its check. With La, Al and Y, mean shifts from the blank were 0.165 V off, where predicting no shift gives 0.166, though the three came out in the measured order. From the stack with no layer, which wasn't the check's zero, they were 0.05 V off. The measured values were interpolated or scaled from other doses, and the other elements and quantities are unchecked at this one. No measured shift was compared for Ga. Measured with Sc alone, in other stacks: −0.05 V for a whole film of its oxide, with fixed charge taken out (Adachi et al., ECS Transactions 11(4), 157, 2007).", "limits": "There is no silicon channel, gate metal or fixed charge, and the layer was put at the interface by hand. The potentials have no explicit long-range electrostatics. PET-MAD's energies favour large dipoles more than r²SCAN's do, so it probably exaggerates differences between layers. The slab's free faces can set its gap. The melt's height is fixed by an assumed volume for each oxide, which the added thickness mostly repeats.", "note": "This is one small glass. Its step scatters from glass to glass by 0.6 to 1.2 V, depending on the layer, so only the mean of many is a prediction. A state's shares are as the DFT code divides it among the atoms, and another division would give other shares.", "zero_of_the_shifts": "The blank only adds HfO₂ to HfO₂, which should shift nothing, yet its vacuum step lies 0.21 ± 0.05 V from that of the stack with no layer, for an unknown cause. So the zero of these shifts is unsure by about that much, and those from the blank were mostly more negative than the measured ones. This layer's mean shift is negative from the blank and positive from the stack with no layer, so the calculation doesn't show which way it moves a threshold.", "threshold_shift_of_all_cells_V": {"mean": -0.055, "standard_error": 0.077, "cells": 127, "mean_from_the_stack_with_no_layer": 0.153}, "r2SCAN": {"vacuum_step_hafnia_less_silica_eV": -0.509, "slab_gap_eV": 3.294, "highest_filled_state_shares": {"O": 0.96, "Si": 0.0, "Hf": 0.04, "Ga": 0.0, "Sc": 0.0}, "lowest_empty_state_shares": {"O": 0.5, "Si": 0.02, "Hf": 0.21, "Ga": 0.23, "Sc": 0.04}, "threshold_shift_V": -1.106, "largest_force_left_eV_per_angstrom": 0.095, "dopants": {"Ga": {"effective_coordination_number": 4.0, "oxygen_bond_angstrom": 1.902, "share_of_its_oxygens_on_Si": 0.33, "share_of_its_oxygens_on_Hf": 0.89}, "Sc": {"effective_coordination_number": 3.92, "oxygen_bond_angstrom": 2.032, "share_of_its_oxygens_on_Si": 0.5, "share_of_its_oxygens_on_Hf": 0.62}}, "Si_O_Si_bridges": 41, "oxygens_on_one_Si": 14, "O_O_bonds": 0}, "structure_from_the_learned_potentials": {"cell_angstrom": [10.5, 10.5, 28.0], "elements": "O O Si O O O O Si O O O Si O O O Si O Si Si O O O O O O O Si O Si Si O O O Si O O Si O Si O Si O O O O Si O O Si O Si O O O O Si O O Si O O Si Si O O Si Si O Si Si O O O O Hf O O O O O O O O O Hf Hf O Hf Hf O O Hf O Hf O O O Hf O Hf Hf O O O O O O Hf Hf O O O Hf Hf O O Hf O Hf O O Hf O O O Hf O O O O Hf Hf O Hf O O O Hf O O O O Hf Hf Ga O Sc Sc O O O O Ga O", "tags": "1000100110000110010010110010011010101111100110011111001110000100111100112212111222122212111221121121212122212211121212112222122111122211211121211111111111", "positions_angstrom": [[6.301, 9.152, 10.059], [10.329, 9.98, 5.611], [3.38, 1.358, 6.314], [6.757, 5.049, 8.508], [0.897, 9.346, 9.994], [6.169, 8.656, 5.811], [4.841, 9.188, 7.993], [2.165, 9.432, 11.004], [4.633, 2.179, 17.751], [3.032, 5.545, 5.386], [8.821, 7.913, 5.687], [7.364, 7.682, 6.354], [7.902, 3.769, 6.539], [8.093, 7.431, 10.559], [3.238, 2.295, 10.609], [0.332, 0.782, 6.43], [10.494, 8.426, 7.719], [4.185, 2.107, 9.308], [10.331, 9.633, 8.809], [9.469, 2.91, 8.535], [9.757, 3.718, 11.281], [4.723, 3.605, 9.135], [4.884, 5.848, 10.331], [5.248, 0.918, 9.638], [10.488, 4.592, 6.831], [1.016, 7.548, 5.42], [10.383, 3.333, 9.798], [3.54, 8.05, 6.048], [9.413, 3.357, 6.975], [4.098, 5.557, 11.731], [1.35, 2.658, 12.639], [0.295, 0.471, 8.033], [0.731, 2.012, 10.179], [10.304, 8.426, 6.089], [4.425, 6.815, 12.72], [1.853, 0.997, 5.994], [8.582, 7.877, 12.072], [2.626, 5.812, 14.362], [5.464, 4.337, 15.644], [7.634, 0.832, 14.715], [1.877, 1.828, 11.287], [9.912, 2.078, 6.107], [6.963, 6.157, 6.051], [6.866, 4.152, 10.824], [0.811, 4.579, 9.302], [3.625, 4.202, 6.152], [1.872, 6.428, 7.552], [2.205, 8.3, 12.105], [7.656, 8.491, 9.428], [3.581, 9.457, 10.213], [5.805, 4.669, 9.714], [2.033, 0.341, 11.805], [3.558, 1.579, 7.921], [3.666, 2.724, 5.463], [2.501, 5.447, 11.613], [4.955, 9.812, 9.466], [6.727, 2.12, 12.397], [4.324, 0.111, 5.847], [2.386, 6.914, 6.068], [5.187, 4.408, 6.52], [7.48, 7.823, 7.954], [4.041, 6.588, 14.277], [4.714, 9.126, 6.392], [2.556, 3.998, 7.376], [7.81, 7.132, 13.28], [10.424, 3.544, 12.746], [6.442, 3.709, 12.314], [5.564, 2.793, 15.081], [6.7, 4.818, 6.897], [1.29, 4.928, 7.787], [0.644, 10.303, 14.067], [8.794, 9.666, 9.303], [6.406, 5.634, 22.55], [1.156, 8.388, 20.789], [2.951, 3.121, 17.222], [1.148, 5.66, 20.598], [4.878, 4.225, 12.408], [5.385, 5.702, 14.736], [8.201, 9.455, 12.308], [4.66, 8.39, 20.777], [4.659, 0.414, 20.592], [6.406, 0.384, 22.545], [6.336, 4.548, 18.895], [2.904, 5.635, 22.543], [9.909, 9.508, 21.087], [8.154, 1.671, 22.182], [2.906, 1.841, 15.375], [8.155, 6.92, 22.179], [0.906, 0.074, 18.436], [1.787, 1.958, 18.226], [3.032, 4.393, 18.853], [4.656, 1.672, 22.176], [4.655, 3.138, 20.787], [3.423, 8.67, 16.848], [8.692, 2.76, 16.72], [9.906, 8.072, 22.614], [4.264, 4.646, 16.656], [10.314, 2.802, 17.813], [6.404, 8.075, 22.601], [4.643, 5.524, 18.571], [4.656, 6.924, 22.171], [1.123, 3.767, 16.18], [6.404, 2.825, 22.611], [5.071, 0.096, 13.709], [1.152, 3.135, 20.786], [9.903, 5.63, 22.55], [8.162, 8.384, 20.789], [1.332, 6.695, 12.762], [9.901, 4.254, 21.079], [9.903, 2.823, 22.607], [8.771, 8.999, 16.298], [9.781, 4.352, 18.864], [4.799, 0.434, 18.534], [2.902, 4.256, 21.079], [9.964, 9.179, 18.928], [2.909, 8.074, 22.6], [6.881, 0.264, 13.026], [9.909, 0.382, 22.558], [0.04, 9.039, 15.458], [4.222, 7.328, 17.958], [2.903, 2.824, 22.606], [2.909, 9.507, 21.075], [8.162, 0.409, 20.601], [4.657, 5.66, 20.594], [0.309, 0.814, 16.434], [1.154, 1.671, 22.178], [2.91, 0.383, 22.543], [6.443, 9.783, 18.792], [7.603, 6.998, 17.948], [0.568, 7.237, 14.774], [7.859, 2.738, 15.007], [6.406, 4.256, 21.081], [8.152, 3.131, 20.786], [1.153, 6.922, 22.178], [9.891, 1.28, 18.855], [9.735, 2.622, 13.932], [8.153, 5.659, 20.597], [0.977, 1.556, 14.767], [1.442, 9.006, 16.884], [3.036, 9.903, 18.766], [1.151, 0.413, 20.597], [10.133, 7.454, 12.114], [6.412, 9.507, 21.076], [8.153, 8.814, 18.164], [4.572, 1.069, 15.122], [9.26, 5.488, 15.922], [7.711, 5.991, 14.767], [8.092, 5.117, 18.058], [0.207, 4.953, 13.448], [6.953, 4.53, 16.209], [4.573, 10.302, 16.559], [7.415, 4.271, 13.542], [0.492, 5.37, 15.321], [3.953, 7.943, 15.118]]}, "structure_after_r2SCAN": {"cell_angstrom": [10.5, 10.5, 28.0], "elements": "O O Si O O O O Si O O O Si O O O Si O Si Si O O O O O O O Si O Si Si O O O Si O O Si O Si O Si O O O O Si O O Si O Si O O O O Si O O Si O O Si Si O O Si Si O Si Si O O O O Hf O O O O O O O O O Hf Hf O Hf Hf O O Hf O Hf O O O Hf O Hf Hf O O O O O O Hf Hf O O O Hf Hf O O Hf O Hf O O Hf O O O Hf O O O O Hf Hf O Hf O O O Hf O O O O Hf Hf Ga O Sc Sc O O O O Ga O", "tags": "1000100110000110010010110010011010101111100110011111001110000100111100112212111222122212111221121121212122212211121212112222122111122211211121211111111111", "positions_angstrom": [[6.306, 9.134, 10.065], [10.329, 9.98, 5.611], [3.38, 1.358, 6.314], [6.757, 5.049, 8.508], [0.904, 9.331, 9.983], [6.169, 8.656, 5.811], [4.841, 9.188, 7.993], [2.161, 9.36, 11.013], [4.531, 1.898, 17.769], [3.032, 5.545, 5.386], [8.821, 7.913, 5.687], [7.364, 7.682, 6.354], [7.902, 3.769, 6.539], [8.045, 7.332, 10.53], [3.247, 2.262, 10.612], [0.332, 0.782, 6.43], [10.494, 8.426, 7.719], [4.191, 2.1, 9.309], [10.331, 9.633, 8.809], [9.469, 2.91, 8.535], [9.75, 3.628, 11.272], [4.723, 3.605, 9.135], [4.912, 5.799, 10.398], [5.23, 0.888, 9.636], [10.488, 4.592, 6.831], [1.016, 7.548, 5.42], [10.402, 3.301, 9.794], [3.54, 8.05, 6.048], [9.413, 3.357, 6.975], [4.074, 5.438, 11.759], [1.335, 2.56, 12.634], [0.295, 0.471, 8.033], [0.764, 1.979, 10.15], [10.304, 8.426, 6.089], [4.354, 6.656, 12.809], [1.853, 0.997, 5.994], [8.536, 7.674, 12.074], [2.542, 5.596, 14.402], [5.413, 4.084, 15.678], [7.615, 0.621, 14.64], [1.888, 1.769, 11.279], [9.912, 2.078, 6.107], [6.963, 6.157, 6.051], [6.858, 4.033, 10.824], [0.819, 4.556, 9.299], [3.625, 4.202, 6.152], [1.872, 6.428, 7.552], [2.16, 8.204, 12.094], [7.658, 8.454, 9.444], [3.589, 9.383, 10.23], [5.826, 4.64, 9.731], [2.055, 0.28, 11.799], [3.558, 1.579, 7.921], [3.666, 2.724, 5.463], [2.478, 5.338, 11.618], [4.948, 9.781, 9.479], [6.644, 1.948, 12.37], [4.324, 0.111, 5.847], [2.386, 6.914, 6.068], [5.187, 4.408, 6.52], [7.48, 7.823, 7.954], [3.968, 6.358, 14.355], [4.714, 9.126, 6.392], [2.556, 3.998, 7.376], [7.787, 6.866, 13.253], [10.398, 3.416, 12.743], [6.403, 3.547, 12.3], [5.516, 2.544, 15.101], [6.7, 4.818, 6.897], [1.29, 4.928, 7.787], [0.548, 10.11, 14.018], [8.803, 9.628, 9.336], [6.317, 5.303, 22.582], [1.067, 8.057, 20.821], [2.856, 2.852, 17.239], [1.059, 5.329, 20.63], [4.847, 4.084, 12.388], [5.311, 5.467, 14.79], [8.144, 9.238, 12.356], [4.571, 8.059, 20.809], [4.57, 0.084, 20.624], [6.318, 0.053, 22.577], [6.257, 4.268, 18.922], [2.815, 5.304, 22.575], [9.82, 9.177, 21.118], [8.065, 1.34, 22.214], [2.831, 1.581, 15.371], [8.066, 6.589, 22.211], [0.824, -0.212, 18.475], [1.685, 1.668, 18.218], [2.943, 4.08, 18.885], [4.567, 1.342, 22.208], [4.566, 2.808, 20.819], [3.331, 8.407, 16.938], [8.632, 2.492, 16.665], [9.817, 7.742, 22.646], [4.204, 4.357, 16.688], [10.224, 2.515, 17.788], [6.315, 7.744, 22.633], [4.546, 5.22, 18.61], [4.567, 6.594, 22.203], [1.054, 3.54, 16.188], [6.315, 2.494, 22.642], [5.025, -0.126, 13.736], [1.063, 2.805, 20.818], [9.814, 5.3, 22.582], [8.073, 8.054, 20.821], [1.298, 6.59, 12.775], [9.812, 3.924, 21.111], [9.814, 2.492, 22.639], [8.705, 8.807, 16.339], [9.674, 4.02, 18.891], [4.726, 0.167, 18.575], [2.814, 3.925, 21.111], [9.894, 8.882, 18.97], [2.82, 7.744, 22.632], [6.797, 0.072, 12.986], [9.82, 0.052, 22.59], [-0.036, 8.898, 15.478], [4.097, 7.019, 18.017], [2.814, 2.493, 22.638], [2.82, 9.176, 21.107], [8.072, 0.078, 20.633], [4.568, 5.329, 20.626], [0.25, 0.549, 16.384], [1.065, 1.34, 22.21], [2.821, 0.052, 22.575], [6.346, 9.487, 18.82], [7.552, 6.756, 17.943], [0.515, 7.099, 14.761], [7.806, 2.524, 14.959], [6.317, 3.925, 21.113], [8.063, 2.801, 20.818], [1.064, 6.591, 22.21], [9.782, 0.974, 18.807], [9.692, 2.459, 13.884], [8.064, 5.328, 20.629], [0.908, 1.343, 14.734], [1.356, 8.768, 16.915], [2.973, 9.612, 18.806], [1.062, 0.082, 20.629], [10.096, 7.266, 12.065], [6.324, 9.177, 21.108], [8.084, 8.574, 18.198], [4.501, 0.809, 15.171], [9.23, 5.273, 15.9], [7.664, 5.792, 14.804], [8.007, 4.865, 18.122], [0.167, 4.819, 13.448], [6.908, 4.301, 16.224], [4.492, 10.032, 16.595], [7.352, 4.082, 13.546], [0.472, 5.196, 15.316], [3.88, 7.702, 15.205]]}, "run_times": ["melt and quench of 2 cells with the learned potential PET-MAD, 64 runs (154 atoms): 1,962 to 5,348 s each on 4 vCPUs (AMD EPYC, Intel Xeon).", "r²SCAN relaxation, 128 runs (154 atoms): 89 to 797 s each on 16 vCPUs (AMD EPYC, Intel Xeon).", "HSE06 single point, 4 runs (154 atoms): 390 to 873 s each on 16 vCPUs (AMD EPYC, Intel Xeon)."]}